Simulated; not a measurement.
{"formula": "AlP", "space_group": "F-43m", "property": "a dopant's or impurity's charge states, levels and formation energy", "of": {"defect": "interstitial Mn"}, "series": ["Guests between the atoms in AlP (F-43m)", "Mn between the atoms in different crystals"], "results": {"r²SCAN": {"method": {"name": "r²SCAN supercell at one k-point, searched from several starting structures in PBEsol, corrected for its size, and set against HSE06's band edges, with the energies of the states that are stable or nearly so from a larger supercell of 128 atoms", "program": "VASP 6.6.1 for the supercells and the alignment of the band edges, and our DFT code for the host's permittivities, gap in HSE06 and competing phases, with our own scripts for the search, the relaxations and the size correction", "known_error": "As it's run here, against 10 measured levels of interstitials (all in Si or Ge), this method was 0.08 eV off on average, or 7% of the gap (18% at worst), where guessing mid-gap is 27% off. Any that it didn't find in the gap (2) count as at its edge. That passed our mark. The tests of the method as it's run here weren't blind: the calculation, and our rules for which values count, were refined after results on those cases had been seen, though nothing was fitted to them. Formation energies were checked only for 8 interstitial 3d metals in Si, and were 0.43 eV (16%) from measured ones on average, and mostly too low.", "formation_energies": "They are VASP's, all raised by 0.01 eV, which is our DFT code's difference from it on single points at a charge of +2, each with its own elements. That is because VASP's PAW files here are lighter."}, "values": {"host_band_gap_in_HSE06_eV": 2.28, "stable_charges": [2, 1, 0], "transition_levels": [{"charges": "+2/+1", "above_valence_band_eV": 1.4, "below_conduction_band_eV": 0.88}, {"charges": "+1/0", "above_valence_band_eV": 1.94, "below_conduction_band_eV": 0.35}], "formation_energy_with_fermi_level_at_valence_band_top_eV": {"+2": -0.82, "+1": 0.58, "0": 2.52, "-1": 5.13}, "formation_energy_with_fermi_level_in_mid_gap_eV": 1.46, "growth_for_these_energies": {"favours_the_defect": "most", "chemical_potentials_from_elements_at_0_K_eV": {"Mn": -0.41}, "in_equilibrium_with": ["solid MnAl from the Materials Project", "solid Mn₂P (structure by analogy)"]}, "unpaired_electrons": {"+2": 5, "+1": 4, "0": 3}, "capture_of_a_carrier": {"charge_before": 1, "captures": "hole", "zero_phonon_line_eV": 1.4, "relaxation_energy_eV": 0.22, "mean_phonon_energy_meV": 44, "huang_rhys_factor": 5.0, "classical_barrier_to_nonradiative_capture_eV": 1.56, "emission_peak_if_radiative_eV": 1.18, "emission_width_at_300_K_eV": 0.28}}, "bader_charges": {"method": "Bader's partition of r²SCAN's density in our DFT code, on VASP's structures and spins, in units of e. They are usually much smaller than formal charges.", "by_the_cell's_charge": {"+2": {"guest": 0.91, "nearest_neighbours": [{"element": "Al", "count": 6, "mean_charge": 2.21, "in_the_perfect_crystal": 2.21}, {"element": "P", "count": 4, "mean_charge": -2.11, "in_the_perfect_crystal": -2.21}]}, "+1": {"guest": 0.67, "nearest_neighbours": [{"element": "Al", "count": 6, "mean_charge": 2.2, "in_the_perfect_crystal": 2.21}, {"element": "P", "count": 4, "mean_charge": -2.2, "in_the_perfect_crystal": -2.21}]}, "0": {"guest": 0.45, "nearest_neighbours": [{"element": "Al", "count": 6, "mean_charge": 2.2, "in_the_perfect_crystal": 2.21}, {"element": "P", "count": 4, "mean_charge": -2.28, "in_the_perfect_crystal": -2.21}]}}}, "second_code": {"method": "Our DFT code repeated the stable states in r²SCAN as single points on VASP's structures and spins, with its own PAW files and its own energies of the elements. It then searched each for a lower electronic state, with the spin free and the atoms held. The structures, the band edges, any change in a larger supercell and any hydrogen-like estimate are taken from the first calculation, so those aren't checked.", "levels_above_valence_band": {"(+2/+1)": {"VASP_eV": 1.4, "dft_eV": 1.4, "difference_as_percent_of_the_gap": -0.3}, "(+1/0)": {"VASP_eV": 1.94, "dft_eV": 1.93, "difference_as_percent_of_the_gap": -0.4}}, "formation_energy_from_the_elements_in_mid_gap": {"VASP_eV": 1.05, "dft_eV": 1.06, "difference_as_percent": 0.7}, "search_by_charge": {"+2": "It found no state more than 0.05 eV lower.", "+1": "It found no state more than 0.05 eV lower.", "0": "It found no state more than 0.05 eV lower."}}}, "HSE06": {"method": {"name": "HSE06 supercell at one k-point, with the atoms relaxed from where r²SCAN left them after a search in PBEsol, and corrected for its size, with r²SCAN's changes of energy in a larger supercell of 128 atoms", "program": "Our DFT code, after the semilocal runs in VASP 6.6.1, with our own scripts for the search, the relaxations and the size correction", "known_error": "As it's run here, against 9 measured levels of interstitials (all in Si or Ge), this method was 0.13 eV off on average, or 12% of the gap (28% at worst), where guessing mid-gap is 26% off. Any that it didn't find in the gap (2) count as at its edge. That missed our pass mark, since it lacked over a fifth of the levels. It gave no value for 1 more. The tests of the method as it's run here weren't blind: the calculation, and our rules for which values count, were refined after results on those cases had been seen, though nothing was fitted to them."}, "values": {"host_band_gap_eV": 2.28, "stable_charges": [2, 1, 0], "transition_levels": [{"charges": "+2/+1", "above_valence_band_eV": 1.51, "below_conduction_band_eV": 0.77}, {"charges": "+1/0", "above_valence_band_eV": 2.13, "below_conduction_band_eV": 0.16}], "capture_of_a_carrier": {"charge_before": 1, "captures": "hole", "zero_phonon_line_eV": 1.51, "relaxation_energy_eV": 0.23, "mean_phonon_energy_meV": 45, "huang_rhys_factor": 5.1, "classical_barrier_to_nonradiative_capture_eV": 1.77, "emission_peak_if_radiative_eV": 1.28, "emission_width_at_300_K_eV": 0.29}}}, "DD-RSH-CAM": {"method": {"name": "DD-RSH-CAM supercell at one k-point, with the atoms relaxed from where r²SCAN left them after a search in PBEsol, and corrected for its size, with r²SCAN's changes of energy in a larger supercell of 128 atoms", "program": "Our DFT code, after the semilocal runs in VASP 6.6.1, with our own scripts for the search, the relaxations and the size correction", "known_error": "As it's run here, against 9 measured levels of interstitials (all in Si or Ge), this method was 0.23 eV off on average, or 20% of the gap (54% at worst), and mostly too high, where guessing mid-gap is 26% off. Any that it didn't find in the gap (2) count as at its edge. That missed our pass mark, since it lacked over a fifth of the levels. It gave no value for 1 more. The tests of the method as it's run here weren't blind: the calculation, and our rules for which values count, were refined after results on those cases had been seen, though nothing was fitted to them."}, "values": {"stable_charges": null, "transition_levels": null}}}, "agreement": "The functionals r²SCAN and HSE06 agree that this defect can turn positive (a donor level), and that it is stable at a charge of +2, +1 and 0. A level counts here however deep it is, and needn't dope the crystal. The defect has no settled list of charges in DD-RSH-CAM. Of the levels that can be compared, (+1/0) differs most: r²SCAN and HSE06 put it 85% and 93% of the way up their gaps, and differ by 8% of the gap. Levels that aren't settled in DD-RSH-CAM are left out of this comparison, and may differ more. These results aren't independent: the hybrids start from r²SCAN's structures and spins, or from each other's, and try no other charge, and r²SCAN takes HSE06's band edges.", "formation_energy_from_the_elements_in_mid_gap": {"about": "The guest comes from its element at 0 K, and any atom that it replaces returns to its own, so no compound limits their chemical potentials. The Fermi level is in the middle of HSE06's gap, and each method has its own lowest charge there. The elements have r²SCAN's structures and magnetic orders in each method, but for weak moments and moves worth under 0.05 eV, and any change that r²SCAN found in a larger supercell is added in each. Unless it's noted otherwise, the r²SCAN and rev-vdW-DF2 values are VASP's, shifted by our DFT code's difference from it on single points in r²SCAN. The HSE06 value comes from the same code and supercells as its levels, with no dispersion forces. The rev-vdW-DF2 value comes from single points in VASP on r²SCAN's structures and spins, at each charge within 0.5 eV of the lowest in r²SCAN. HSE06's and rev-vdW-DF2's formation energies haven't been checked against measurements. The charge in mid-gap is +2 in r²SCAN, +2 in HSE06, +1 in rev-vdW-DF2. HSE06's value rests on elemental Mn, and a hybrid is poorly suited to a magnetic metal.", "r²SCAN": {"program": "VASP, shifted towards our DFT code", "charge": 2, "energy_eV": 1.06}, "HSE06": {"program": "our DFT code", "charge": 2, "energy_eV": 0.68, "by_charge_with_fermi_level_at_valence_band_top_eV": {"+2": -1.6, "+1": -0.09, "0": 2.03}}, "rev-vdW-DF2": {"program": "VASP, shifted towards our DFT code", "charge": 1, "energy_eV": 1.65}, "agreement": {"on_the_sign": "they agree", "spread_eV": 0.97, "spread_as_percent_of_the_mean_size": 86}}, "explaining_quantities": {"about": "These are for the first supercell, and the charges that came out stable, except those whose energy is only an estimate. Each functional relaxes from the last one's structure, and stops once it's predicted to gain under 8 meV more (16 in r²SCAN, after its first step), so distances may be a few hundredths of an Å off its own minimum, or still the last one's. One k-point can split bonds that should be equal, by as much as 6% for a soft centre in a narrow gap, and so a splitting of that size doesn't show a real distortion. A guest's move off its site may be false too. Orbitals are Kohn–Sham ones at the supercell's one k-point, which misses the band edges, and count from that functional's own valence-band top with no correction for the cell's charge, so they aren't transition levels. The nearest atoms needn't all be bonded.", "host_band_edges_on_r²SCAN's_structure_with_the_mean_potentials_aligned": {"r²SCAN": {"valence_band_top_eV": 0.0, "conduction_band_bottom_eV": 1.93}, "HSE06": {"valence_band_top_eV": -0.3, "conduction_band_bottom_eV": 1.98}}, "host_static_permittivity_in_r²SCAN_principal_values": [9.5, 9.5, 9.5], "r²SCAN": {"moments_and_shares": "within VASP's atomic spheres", "by_charge": {"+2": {"nearest_atoms_Å": {"P": [2.39, 2.39, 2.4, 2.4], "Al": [2.85, 2.85, 2.85, 2.86, 2.86, 2.86]}, "largest_move_of_a_host_atom_Å": 0.12, "the_cell's_moment_μB": 5, "moment_on_the_guest_μB": 3.94, "highest_filled_orbital": {"eV": -0.1, "percent_on_the_guest": 10}, "lowest_empty_orbital": {"eV": 1.64, "percent_on_the_guest": 79}}, "+1": {"nearest_atoms_Å": {"P": [2.35, 2.39, 2.42, 2.43], "Al": [2.79, 2.79, 2.8, 2.83, 2.83, 2.83]}, "largest_move_of_a_host_atom_Å": 0.11, "the_cell's_moment_μB": 4, "moment_on_the_guest_μB": 3.47, "highest_filled_orbital": {"eV": 1.47, "percent_on_the_guest": 78}, "lowest_empty_orbital": {"eV": 1.9, "percent_on_the_guest": 74}}, "0": {"no_atom_moved_in_this_functional": true, "nearest_atoms_Å": {"P": [2.33, 2.34, 2.45, 2.46], "Al": [2.71, 2.77, 2.77, 2.77, 2.78, 2.82]}, "largest_move_of_a_host_atom_Å": 0.09, "the_cell's_moment_μB": 3, "moment_on_the_guest_μB": 2.97, "highest_filled_orbital": {"eV": 1.65, "percent_on_the_guest": 76}, "lowest_empty_orbital": {"eV": 2.22, "percent_on_the_guest": 58}}}}, "HSE06": {"moments_and_shares": "Hirshfeld's and Voronoi's, in our DFT code", "by_charge": {"+2": {"nearest_atoms_Å": {"P": [2.4, 2.4, 2.41, 2.42], "Al": [2.86, 2.86, 2.86, 2.86, 2.86, 2.86]}, "largest_move_of_a_host_atom_Å": 0.13, "the_cell's_moment_μB": 5, "moment_on_the_guest_μB": 4.09, "highest_filled_orbital": {"eV": -0.18, "percent_on_the_guest": 2}, "lowest_empty_orbital": {"eV": 2.3, "percent_on_the_guest": 28}}, "+1": {"nearest_atoms_Å": {"P": [2.36, 2.42, 2.43, 2.44], "Al": [2.79, 2.8, 2.81, 2.83, 2.83, 2.84]}, "largest_move_of_a_host_atom_Å": 0.11, "the_cell's_moment_μB": 4, "moment_on_the_guest_μB": 3.59, "highest_filled_orbital": {"eV": 1.55, "percent_on_the_guest": 44}, "lowest_empty_orbital": {"eV": 2.56, "percent_on_the_guest": 17}}, "0": {"nearest_atoms_Å": {"P": [2.35, 2.37, 2.47, 2.48], "Al": [2.71, 2.78, 2.79, 2.79, 2.79, 2.84]}, "largest_move_of_a_host_atom_Å": 0.1, "the_cell's_moment_μB": 3, "moment_on_the_guest_μB": 3.3, "highest_filled_orbital": {"eV": 1.93, "percent_on_the_guest": 29}, "lowest_empty_orbital": {"eV": 2.71, "percent_on_the_guest": 11}}}}, "DD-RSH-CAM": {"moments_and_shares": "Hirshfeld's and Voronoi's, in our DFT code", "by_charge": {"+2": {"is_settled": false, "nearest_atoms_Å": {"P": [2.42, 2.42, 2.43, 2.43], "Al": [2.87, 2.87, 2.87, 2.87, 2.87, 2.88]}, "largest_move_of_a_host_atom_Å": 0.14, "the_cell's_moment_μB": 5, "moment_on_the_guest_μB": 4.35, "highest_filled_orbital": {"eV": -0.21, "percent_on_the_guest": 1}, "lowest_empty_orbital": {"eV": 2.73, "percent_on_the_guest": 12}}, "+1": {"is_settled": false, "nearest_atoms_Å": {"P": [2.4, 2.43, 2.43, 2.44], "Al": [2.82, 2.84, 2.85, 2.85, 2.86, 2.86]}, "largest_move_of_a_host_atom_Å": 0.14, "the_cell's_moment_μB": 4, "moment_on_the_guest_μB": 4.18, "highest_filled_orbital": {"eV": 2.08, "percent_on_the_guest": 16}, "lowest_empty_orbital": {"eV": 2.82, "percent_on_the_guest": 9}}, "0": {"is_settled": false, "nearest_atoms_Å": {"P": [2.4, 2.41, 2.46, 2.46], "Al": [2.76, 2.83, 2.83, 2.83, 2.84, 2.87]}, "largest_move_of_a_host_atom_Å": 0.12, "the_cell's_moment_μB": 3, "moment_on_the_guest_μB": 4.07, "highest_filled_orbital": {"eV": 2.23, "percent_on_the_guest": 13}, "lowest_empty_orbital": {"eV": 2.89, "percent_on_the_guest": 9}}}}}, "structure": {"host": {"relaxed_in": "r²SCAN", "relaxed_by": "our DFT code", "cell": {"a": 5.478}, "sites": [["Al", "4a", 0, 0, 0], ["P", "4c", 0.25, 0.25, 0.25]], "starting_structure": "a measured one from the Crystallography Open Database"}, "defect_in_r²SCAN": {"supercell_vectors_Å": [[-8.218, 0.0, 8.218], [0.0, 8.218, 8.218], [-8.218, 8.218, 0.0]], "the_16_nearest_atoms_from_the_guest_by_charge_Å": {"+2": [["P", -1.38, 1.38, 1.38], ["P", 1.38, 1.38, -1.38], ["P", -1.38, -1.39, -1.38], ["P", 1.39, -1.39, 1.39], ["Al", -2.85, 0.0, -0.01], ["Al", 0.01, -0.01, 2.85], ["Al", 0.0, 2.85, 0.0], ["Al", 2.86, -0.01, 0.0], ["Al", 0.0, -2.86, 0.0], ["Al", 0.0, 0.0, -2.86], ["P", -4.12, -1.39, 1.38], ["P", -1.38, -1.39, 4.12], ["P", -1.38, -4.12, 1.38], ["P", 4.12, -1.39, -1.38], ["P", 1.39, 4.12, 1.39], ["P", 1.38, -1.39, -4.12]], "+1": [["P", 1.36, -1.36, 1.36], ["P", -1.38, -1.4, -1.38], ["P", 1.41, 1.39, -1.38], ["P", -1.39, 1.4, 1.42], ["Al", -2.79, 0.03, -0.01], ["Al", -0.03, 2.79, -0.02], ["Al", -0.02, 0.03, -2.8], ["Al", -0.02, 0.02, 2.83], ["Al", 2.83, 0.02, -0.02], ["Al", -0.01, -2.83, 0.0], ["P", 1.36, -1.36, -4.12], ["P", -4.12, -1.35, 1.37], ["P", 1.36, 4.12, 1.36], ["P", 1.37, -4.12, -1.39], ["P", -1.39, -1.38, 4.12], ["P", 4.11, -1.38, -1.39]], "0": [["P", 1.34, -1.35, 1.34], ["P", -1.35, -1.36, -1.35], ["P", -1.42, 1.41, 1.41], ["P", 1.42, 1.41, -1.43], ["Al", 0.0, 2.71, 0.0], ["Al", 2.77, 0.03, -0.04], ["Al", -0.04, 0.03, 2.77], ["Al", 0.04, 0.03, -2.77], ["Al", -2.78, 0.03, 0.03], ["Al", -0.01, -2.82, -0.01], ["P", 1.36, 4.09, 1.36], ["P", -1.37, 4.09, -1.36], ["P", 1.37, 1.37, 4.11], ["P", 4.11, 1.37, 1.37], ["P", -1.37, 1.37, -4.11], ["P", -4.11, 1.37, -1.37]]}}}, "notes": {"on all the methods": ["Charges from +3 to −3 were calculated, in a supercell of 54 atoms whose images lie 11.6 Å apart. There, at one mean-value k-point, away from Γ, VASP relaxed 138 defect structures with PBEsol, and then, with r²SCAN, the best at each charge that the defect held. A relaxation stops, often at its first step in the second functional, once it is predicted to gain under 4 meV more in the first or 8 meV in the second (16 after its first step), and that gain is counted. One that runs out of steps may have up to 50 meV left. The size correction (after Kumagai and Oba) uses a static permittivity of 9.5. Of the structures in PBEsol, 88 began from random places, at charges of +2, +1, 0 and −1. An earlier best structure at each such charge was also relaxed further in PBEsol, towards a tolerance of 0.2 meV. Where PBEsol left other forms near the best there, the lowest few were relaxed in r²SCAN too. That stage, with its finds carried to nearby charges, lowered the first supercell's own state by 0.49 eV at +1.", "Only its likeliest places and some random ones were calculated, so a lower one may have been missed.", "A guest that takes a host atom's site, and leaves that atom between the others, can count as this defect too, but the search often misses such forms. The values aren't compared with those of the two as separate defects, which may cost less.", "Every value leaves out spin–orbit coupling, which in r²SCAN narrows the host's gap by 0.02 eV (1%).", "The host was relaxed with its symmetry kept. On a coarser k-mesh that both codes took, VASP's gap with the supercell's PAW files differs from our DFT code's in HSE06 by +0.004 eV (+0.2%), and in DD-RSH-CAM by +0.014 eV (+0.6%).", "DD-RSH-CAM's share of exact exchange comes from the electronic permittivity in r²SCAN, and wasn't made self-consistent. Fitted to the screening in the random-phase approximation on r²SCAN's bands, its inverse range is 1.23 Å⁻¹.", "The search can still miss a lower structure. In 91 settled defects of a random sample, twelve further random starting structures at each charge that they held lowered the least energy at some Fermi level by over 0.1 eV in 11, in r²SCAN's first supercell. The median of those falls was 0.4 eV (17% of the gap), and the largest 1.9 eV. Counting unstable charges too, 27 of 424 states fell by over 0.1 eV. This record's search had one more round than was tested there, and how often that still misses a structure wasn't measured.", "At a charge of +1, the search's last stage replaced its earlier state, for a gain of under 0.5 eV. That earlier state could still be the lower in a larger supercell or a hybrid.", "To scale any error here, 0.1 eV is 4.4% of this crystal's gap in HSE06. The tests and other runs of ours that the methods' notes cite mostly used earlier builds of the programs."], "on r²SCAN": ["Aligned by the mean electrostatic potential, HSE06's valence-band top lies 0.30 eV below r²SCAN's, and its conduction-band bottom 0.05 eV above r²SCAN's, whose gap is 1.93 eV with the supercell's settings. Unless it is said below, a deep level stays put while those edges move, so its depth changes by that edge's shift.", "With r²SCAN, VASP also relaxed the states that are stable or nearly so in a larger supercell, of 128 atoms whose images lie 15.5 Å apart, and corrected them likewise. That changed their energies by −0.05 eV at +2, 0.00 eV at +1 and +0.02 eV at 0. The results include those changes, while the structures and the relaxation that follows a capture are the first cell's. Any other charge takes the change of the nearest one that was repeated. Counting from the valence-band top, the first cell alone gave (+2/+1) at 1.36 eV; (+1/0) at 1.92 eV.", "No negative state was found to be stable in the gap (though the crossing (0/−1) lies only 0.33 eV inside the conduction band).", "At a charge of +2, with five unpaired electrons and 92% of the atoms' spin on one Mn, it has 4 P at 2.40 Å and 6 Al at 2.85 Å. At a charge of +1, with four unpaired electrons and 93% of the atoms' spin on one Mn, it has 4 P at 2.35 to 2.43 Å and 6 Al at 2.79 to 2.83 Å. At a charge of 0, with three unpaired electrons and 93% of the atoms' spin on one Mn, it has 4 P at 2.33 to 2.46 Å and 6 Al at 2.71 to 2.82 Å.", "From its element at 0 K, whatever else that would form, it costs 0.41 eV less.", "At a charge of +1 the defect can capture a hole from the valence-band top, which frees 1.40 eV. The atoms then move, by 1.0 amu^½ Å in mass-weighted distance, and give 0.22 eV to phonons, so the emission peaks at 1.18 eV. Of that relaxation, 0.08 eV is the correction for the cell's size, mostly for the ions' polarisation beyond it. The motion and its forces are only those within the cell. By the forces that set off that motion, the phonons' mean energy is 44 meV, and so the Huang–Rhys factor is 5.0. That makes the band 0.23 eV wide at half its height in the cold, and 0.28 eV at 300 K. The two states' parabolas cross 1.6 eV up, which is the classical barrier to capture without light. Any error in HSE06's gap passes into these energies. Stiff modes rule the phonons' mean energy, so the Huang–Rhys factor is a lower bound. This isn't the light of a transition within Mn's own d or f shells, which wasn't calculated. In our tests of an earlier version of this method in GaN, emission peaks were 0.15 to 0.9 eV too low, or 4 to 26% of its gap.", "Where Mn has a partly filled d or f shell, its levels are less sure, since r²SCAN misplaces such a shell.", "With the Fermi level at the valence-band top, the formation energy is 8.33 eV at a charge of −2 and 12.09 eV at −3. By these runs those charges are never stable, and in a larger cell the defect may not keep them.", "With the Fermi level less than 0.41 eV above the valence-band top its energy is below zero, so it would form until it had pushed the Fermi level back.", "The chemical potentials rest on energies at 0 K in r²SCAN, by our DFT code, of the elements, the host and any competing phases, each relaxed within its symmetry and searched for lower magnetic states in small cells. Those phases were picked from lists of known and predicted crystals by earlier calculations and learned potentials' estimates, so one may have been missed. Unmeasured cells that seem to be only the host with a little of the guest weren't counted.", "Only the nearest neighbours are listed, so longer bonds may be left out."], "on HSE06": ["Our DFT code then relaxed the perfect cell and six of the defect's structures in HSE06, on the same lattice. The perfect cell's atoms hardly moved. The valence-band top is the perfect cell's highest level, moved by HSE06's step from its k-point to the true top, and the gap of 2.3 eV is HSE06's by our DFT code.", "At each structure's end our DFT code searched for a lower electronic state, with the net spin free. The atoms were held in that search, so it can miss a state that is lower only once they have moved. At a charge of −3 the state that counts is that search's, with opposed moments and no net spin, and lies 0.79 eV below the state with no net spin from which the search began, which is part of its gain on relaxing.", "With r²SCAN, VASP also relaxed the states that are stable or nearly so in a larger supercell, of 128 atoms whose images lie 15.5 Å apart, and corrected them likewise. That changed their energies by −0.05 eV at +2, 0.00 eV at +1 and +0.02 eV at 0. HSE06 wasn't run in that cell, and its energies at those charges are given the same changes. Any other charge takes the change of the nearest one that was repeated.", "As the Fermi level rises through the gap, the defect's charge goes from +2 to +1, then 0. (+2/+1) lies 1.51 eV above the valence-band top and 0.77 eV below the conduction-band bottom. (+1/0) lies 2.13 eV above the valence-band top and 0.16 eV below the conduction-band bottom. No negative state was found to be stable in the gap (though the crossing (0/−1) lies only 0.39 eV inside the conduction band).", "Counting from the valence-band top, the study from r²SCAN's energies, in the same gap, has (+2/+1) at 1.40 eV; (+1/0) at 1.94 eV.", "At a charge of +2, with five unpaired electrons and 82% of the atoms' spin on one Mn, it has 4 P at 2.41 Å and 6 Al at 2.86 Å. At a charge of +1, with four unpaired electrons and 88% of the atoms' spin on one Mn, it has 4 P at 2.36 to 2.44 Å and 6 Al at 2.79 to 2.84 Å. At a charge of 0, with three unpaired electrons and 83% of the atoms' spin on one Mn, it has 4 P at 2.35 to 2.48 Å and 6 Al at 2.71 to 2.84 Å.", "The defect's own relaxation in HSE06 gained 0.01 eV at +2, 0.01 eV at +1, 0.02 eV at 0, 0.03 eV at −1, 0.04 eV at −2 and 0.81 eV at −3.", "At a charge of +1 the defect can capture a hole from the valence-band top, which frees 1.51 eV. The atoms then move, by 1.0 amu^½ Å in mass-weighted distance, and give 0.23 eV to phonons, so the emission peaks at 1.28 eV. Of that relaxation, 0.08 eV is the correction for the cell's size, mostly for the ions' polarisation beyond it. The motion and its forces are only those within the cell. By the forces that set off that motion, the phonons' mean energy is 45 meV, and so the Huang–Rhys factor is 5.1. That makes the band 0.24 eV wide at half its height in the cold, and 0.29 eV at 300 K. The two states' parabolas cross 1.8 eV up, which is the classical barrier to capture without light. Any error in HSE06's gap passes into these energies. Stiff modes rule the phonons' mean energy, so the Huang–Rhys factor is a lower bound. This isn't the light of a transition within Mn's own d or f shells, which wasn't calculated. This hybrid's light, as it's calculated here, wasn't checked against measurement.", "Where Mn has a partly filled d or f shell, its levels are less sure, since its starting structures and spins come from semilocal functionals, and a hybrid too can misplace such a shell.", "Only the nearest neighbours are listed, so longer bonds may be left out."], "on DD-RSH-CAM": ["Our DFT code then relaxed the perfect cell and six of the defect's structures in DD-RSH-CAM, on the same lattice. The perfect cell's atoms hardly moved. The valence-band top is the perfect cell's highest level, moved by DD-RSH-CAM's step from its k-point to the true top, and the gap of 2.5 eV is DD-RSH-CAM's by our DFT code. DD-RSH-CAM's share of exact exchange falls from 100% at short range to 14% at long range, which is the inverse of the crystal's electronic permittivity, and is half way between at 0.4 Å.", "At each structure's end our DFT code searched for a lower electronic state, with the net spin free. The atoms were held in that search, so it can miss a state that is lower only once they have moved. At a charge of −2 it found a state 0.15 eV lower, with a net moment of 3.0 μB, which isn't counted, since a carrier is in a band or a wide orbital there, which gains too much by exchange with itself in so small a cell. At a charge of −3 it found a state 2.90 eV lower, with a net moment of 4.0 μB, which isn't counted, since a carrier is in a band or a wide orbital there, which gains too much by exchange with itself in so small a cell.", "With r²SCAN, VASP also relaxed the states that are stable or nearly so in a larger supercell, of 128 atoms whose images lie 15.5 Å apart, and corrected them likewise. That changed their energies by −0.05 eV at +2, 0.00 eV at +1 and +0.02 eV at 0. DD-RSH-CAM wasn't run in that cell, and its energies at those charges are given the same changes. Any other charge takes the change of the nearest one that was repeated.", "Its levels in DD-RSH-CAM aren't settled, since at a charge of 0 a carrier has a wide orbital, which in so small a cell gains up to 0.2 eV too much by exchange with itself.", "Counting from the valence-band top, the study from r²SCAN's energies, in HSE06's gap of 2.3 eV, has (+2/+1) at 1.40 eV; (+1/0) at 1.94 eV. That puts (+2/+1) 0.88 eV and (+1/0) 0.35 eV below HSE06's conduction-band bottom.", "These further numbers aren't settled. By DD-RSH-CAM's own states, at +2, +1, 0, −1, −2 and −3, (+2/+1) lies 0.52 eV below the conduction-band bottom, and (+1/0) lies 0.11 eV below the conduction-band bottom. The energy of so spread an electron depends on the cell. At its one k-point, the perfect crystal's lowest empty level lies 0.61 eV above the conduction-band bottom, and the electron gains up to 0.24 eV by exchange with itself."]}, "run_times": ["HSE06 single point, with a search for lower states, in our DFT code, 2 runs (54 to 55 atoms): 120 to 299 s each on 8 vCPUs (Intel Xeon).", "HSE06 relaxation, with a search for lower states, in our DFT code, 8 runs (54 to 55 atoms): 40 to 652 s each on 8 vCPUs (AMD EPYC, Intel Xeon).", "HSE06 band edges of the host in our DFT code (2 atoms): 8 s on 16 vCPUs (AMD EPYC).", "DD-RSH-CAM single point, with a search for lower states, in our DFT code (54 atoms): 97 s on 8 vCPUs (AMD EPYC).", "DD-RSH-CAM relaxation, with a search for lower states, in our DFT code, 7 runs (54 to 55 atoms): 124 to 983 s each on 8 vCPUs (Intel Xeon).", "DD-RSH-CAM band edges of the host in our DFT code (2 atoms): 9 s on 16 vCPUs (AMD EPYC).", "HSE06 single point of a reference in our DFT code (29 atoms): 716 s on 8 vCPUs (AMD EPYC).", "r²SCAN single point, with a search for lower states, in our DFT code, 4 runs (54 to 55 atoms): 43 to 127 s each on 8 vCPUs (AMD EPYC, Intel Xeon).", "r²SCAN single point of a reference in our DFT code (29 atoms): 75 s on 8 vCPUs (AMD EPYC)."]}